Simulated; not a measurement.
{"material": "amorphous Si₉₄Ca₆ oxynitride with 27% N", "nominal_atomic_percent": {"Ca": 2.21, "N": 17.03, "O": 46.06, "Si": 34.7}, "how_its_cells_were_made": "The learned potential PET-MAD-S 1.6 cooled 6 melts of about 100 atoms (starting temperature 3800 to 4500 K) at 83 to 99 K/ps, with its pressure corrected to DFT's, to 45% of their starting temperature, and then to 300 K in a few ps. VASP, in r²SCAN+rVV10 without spin, then relaxed each glass's atoms and volume at 0 K. Springs kept the hot anions from pairing. So fast a quench leaves more disorder than a real glass has, and the composition may really crystallise or unmix.", "cell": "Number 5 of 6. One cell's values scatter about the glass's.", "atoms_in_the_cell": {"Ca": 2, "N": 18, "O": 47, "Si": 36}, "structure": {"method": "A learned potential's quench, last relaxed in r²SCAN+rVV10 by our DFT code.", "cubic_cell_side_angstrom": 11.72, "positions_angstrom": {"Ca": [[1.83, 11.36, 0.25], [9.9, 4.02, 6.62]], "N": [[10.55, 7.99, 9.12], [0.08, 3.44, 8.2], [2.41, 2.82, 9.91], [9.3, 6.42, 6.79], [3.85, 11.48, 7.04], [8.33, 2.64, 5.51], [5.0, 6.96, 5.06], [2.98, 8.62, 3.53], [4.95, 1.22, 9.0], [3.65, 11.14, 4.55], [1.66, 9.79, 6.29], [11.52, 3.33, 10.9], [8.58, 0.11, 5.26], [1.1, 6.73, 9.92], [10.14, 9.84, 11.05], [6.49, 3.3, 9.77], [11.27, 8.59, 6.61], [7.38, 1.82, 0.21]], "O": [[7.29, 5.22, 8.04], [3.38, 8.32, 10.21], [7.7, 5.63, 10.56], [10.02, 2.27, 1.2], [6.11, 0.64, 5.67], [8.13, 1.75, 2.86], [3.1, 0.11, 9.95], [1.3, 7.18, 4.98], [2.72, 2.92, 7.13], [4.4, 4.51, 5.39], [10.75, 7.25, 11.71], [8.18, 8.02, 11.54], [11.2, 0.56, 11.32], [5.86, 4.06, 0.69], [4.0, 2.01, 5.2], [3.28, 10.82, 1.71], [10.5, 10.22, 3.99], [0.01, 6.17, 7.48], [10.47, 5.42, 9.79], [2.13, 7.4, 0.53], [1.2, 2.09, 0.68], [5.24, 9.41, 3.32], [9.14, 3.61, 9.1], [9.72, 8.84, 1.82], [7.03, 5.41, 5.52], [4.61, 7.56, 8.06], [7.37, 1.43, 7.78], [4.38, 9.04, 5.91], [0.98, 9.29, 10.62], [5.96, 7.73, 10.29], [11.16, 11.43, 6.21], [1.93, 4.68, 0.37], [9.05, 11.63, 1.14], [6.82, 7.66, 6.88], [0.39, 8.47, 2.85], [5.4, 3.12, 7.24], [2.35, 5.02, 8.31], [5.84, 5.13, 3.16], [10.48, 1.2, 4.08], [4.57, 2.12, 11.43], [6.39, 6.57, 0.95], [4.0, 5.78, 1.46], [11.51, 10.68, 1.54], [4.95, 10.01, 9.07], [2.11, 7.51, 7.45], [1.75, 6.19, 2.68], [11.61, 10.49, 8.57]], "Si": [[10.36, 11.13, 0.4], [4.78, 8.42, 9.43], [7.67, 6.23, 6.81], [3.2, 10.33, 6.0], [4.48, 8.31, 4.24], [7.59, 1.22, 6.16], [4.24, 11.44, 8.7], [11.21, 9.45, 9.76], [1.61, 7.61, 3.45], [1.76, 3.47, 8.34], [9.65, 8.44, 0.25], [10.96, 9.55, 2.62], [10.19, 11.52, 4.92], [0.08, 10.18, 6.97], [1.17, 8.13, 6.27], [1.43, 6.31, 8.29], [4.1, 3.2, 6.3], [3.73, 10.21, 3.07], [7.7, 4.46, 9.42], [8.51, 1.49, 1.3], [1.93, 7.94, 10.74], [5.24, 7.73, 6.6], [5.61, 5.38, 4.74], [11.27, 2.07, 0.25], [1.49, 3.34, 11.29], [10.77, 3.85, 9.46], [6.14, 2.27, 8.44], [3.74, 1.71, 10.11], [2.44, 5.96, 1.23], [10.5, 7.32, 7.47], [8.88, 1.64, 4.27], [11.12, 6.78, 10.2], [7.03, 6.94, 11.24], [5.54, 5.33, 1.57], [4.52, 0.54, 5.55], [6.15, 2.75, 11.45]]}}, "density": {"method": "The volume that VASP's r²SCAN+rVV10 gave after the learned potential's quench.", "known_error": "It was 4% from the measured density (root mean square) in 45 oxide glasses and dense films.", "caution": "Some of these results are doubtful; see the notes after them.", "g_per_cm3": 2.16, "notes_on_the_results": {"caution": ["In this cell, 11% of the volume lies over 2.2 Å from any atom, where another cell of this glass has 2%. Such holes can put the density, the conductivity and the dielectric constants far under a dense film's."]}}, "thermal_conductivity": {"method": "Calculated by the harmonic theory of Allen and Feldman, in r²SCAN+rVV10 without spin, by our plane-wave PAW DFT code. That relaxed the cell's atoms again at its volume, to 0.003 eV/Å, and found its force constants by perturbation theory, at 500 eV and Γ. They were interpolated to 4×4×4 wavevectors, with the long-ranged forces of the Born charges. A mode's diffusivity sums its couplings to the others by the heat flux, and we gave that sum's delta function a Gaussian's standard deviation of 1.5 meV, which is four spacings of the lower half of the modes. The modes have Bose–Einstein statistics, and the structure is frozen at every temperature. Anharmonicity, the long free paths of sound waves, any electrons' heat and a film's interfaces are left out.", "known_error": "It usually reads low, and it failed its check on films. For about 55 bulk oxide glasses at room temperature, it gave a median 0.8 of the measured value, and 0.65 to 1.1 for eight in ten. About a quarter of those were measured as diffusivities, which we multiplied by our own heat capacities. For 19 oxide and nitride films the median was 0.8 too, but that range was 0.5 to 1.6, and it predicted the changes between one laboratory's films no better than assuming none. In–Zn and In–Ga–Zn oxides read 0.45 to 0.75, and no oxide of Hf or Zr could be checked. Other temperatures are nearly unchecked, and the cold values can be much lower still, as Si₃N₄'s was at 100 K.", "at_300_k_w_per_m_k": 0.86, "along_x_y_and_z_at_300_k_w_per_m_k": [0.91, 0.825, 0.846], "by_temperature_w_per_m_k": {"100 K": 0.416, "150 K": 0.587, "200 K": 0.707, "250 K": 0.794, "300 K": 0.86, "400 K": 0.952, "500 K": 1.01, "600 K": 1.05}}, "dielectric_response": {"method": "Perturbation theory in r²SCAN+rVV10 by our DFT code, on a shifted 2×2×2 mesh, with the ions' part from the harmonic modes at Γ. One soft mode can dominate that part in a cell.", "known_error": "These weren't themselves checked against measurements. In 356 oxide cells both constants were a median 2% above those of a method in VASP, whose static constant erred by about 25% against measured oxides. That one was 1.6 to 1.8 times too high for five of nine films with much La or Zr, and only 0.4 to 0.6 of the four highest measured constants, those of Nb₂O₅, SrTa₂O₆, LaLuO₃ and a bismuth borate.", "electronic_dielectric_constant": 2.37, "static_dielectric_constant": 4.48, "mean_born_charges_e": {"Ca": 2.34, "N": -1.97, "O": -1.7, "Si": 3.07}}, "run_times": ["r²SCAN+rVV10 relaxation, perturbation theory with a field and Allen–Feldman sums in our DFT code (103 atoms): 516 s on 16 vCPUs (AMD EPYC)."]}